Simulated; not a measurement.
{"formula": "Ti2Ta3Mo4", "space_group": "P-3m1", "property": "optical response and colour of a metal", "method": {"name": "r²SCAN", "program": "dft", "known_error": "In our tests on 21 metals, its reflectance near 633 nm missed the measured one by 4 percentage points in the median, but by 19 to 28 in copper, TiN and AuAl₂, and in an earlier test by 38 in VN."}, "notes": ["The spectrum is that of independent particles, without local fields or spin–orbit coupling. The free electrons' damping isn't calculated, but taken as 0.1 eV. The transitions between bands are smeared by 0.1 eV, and their lifetimes, which would smooth peaks and dips, are left out.", "A reflectance is a flat surface's at normal incidence, and the colour is that of its mirror reflection in daylight. They and ε are means over polarisations. The film is free-standing and has that mean ε, and the sunlight is AM1.5G. The sphere is far smaller than the wavelength, and a value for a range is a mean over photon energy.", "The lowest plasmon is taken as the first energy at which ε₁ rises through zero with an ε₂ under 2, or under 5 if that zero is sharp. The strongest peak of energy loss can lie far higher. Over 8 eV ε₁ often grazes zero, so the plasmon can be many eV wide, and another zero could have counted. Its energy hasn't been tested against measurement."], "structure": {"cell": {"a": 4.568, "c": 8.208}, "sites": [["Ti", "2d", "1/3", "2/3", 0.2161], ["Ta", "1a", 0, 0, 0], ["Ta", "2d", "1/3", "2/3", 0.5702], ["Mo", "2c", 0, 0, 0.3392], ["Mo", "2d", "1/3", "2/3", 0.891]], "relaxed_in": "r²SCAN", "starting_structure": "a calculated one from the Alexandria database"}, "values": {"unscreened_plasma_energy_of_free_electrons_eV": 5.18, "least_unscreened_plasma_energy_over_polarisations_eV": 5.11, "polarisation_of_plasmon_and_onset": "none, as they are those of the mean ε", "lowest_plasmon_eV": 10.98, "interband_onset_eV": null, "reflectance_percent": {"450 nm": 53, "550 nm": 54, "633 nm": 56, "650 nm": 57}, "permittivity_at_633_nm": {"ε1": -1.3, "ε2": 21}, "interband_ε2": {"0.5 eV": 111, "0.75 eV": 66, "1 eV": 40, "1.25 eV": 21, "1.5 eV": 23, "2 eV": 21, "3 eV": 20, "5 eV": 19}, "plasmonic_quality_−ε1/ε2_at_633_nm": 0.06, "colour_CIELAB": {"L*": 79, "a*": 1, "b*": 1, "C*": 1}, "sunlight_absorbed_by_an_opaque_piece_percent": 35, "daylight_through_a_10_nm_film_percent": 20, "width_of_hyperbolic_range_eV": 0.0, "absorption_of_a_small_sphere_in_water_um2_per_um3": {"400 to 700 nm": 12, "700 to 1350 nm": 4.6}, "mean_interband_ε2_from_800_to_2500_nm": 46}, "ground_state": {"method": "r²SCAN", "program": "dft", "energy_above_hull_meV_per_atom": 46, "magnetic_order": "none"}, "notes_on_the_results": {"notes": ["The free electrons' plasma energy is 5.18 eV (5.1 across c and 5.3 along c). The mean ε₁ first rises through zero at 2.09 eV, but with an ε₂ of 21 that is too damped to count as a plasmon. The lowest zero that is sharp, or has little loss, is the plasmon at 10.98 eV.", "Up to 8 eV, the mean ε₂ of the transitions between bands has a local peak of 22 at 4.6 eV. It is already over 1 at 0.3 eV, the lowest energy that is looked at, so no onset is given. A clear window, in which it stays under 1 just above the plasmon, is looked for only where the plasmon lies under 5 eV.", "At 633 nm, depending on the polarisation, it reflects 55% across c and 58% along c, a contrast of 3 points.", "The absorption of a small sphere of it in water has no strong, clear peak between 0.5 and 5 eV, but rises to 26 μm² per μm³ by 5 eV. The sphere's plasmon needs ε₁ near −3.5 and a small ε₂.", "From 2.66 eV to 3.38 eV, ε₁ is negative for one polarisation and positive for another, and that is the widest of several such stretches. But to count as hyperbolic it has to be larger in size than ε₂ in both, and no such range is 0.05 eV wide. Within that stretch it comes nearest at 3.10 eV, where ε is 1.6 + 20i across c and −1.6 + 20i along c."]}, "run_times": {"this_property": ["r²SCAN single point with independent-particle optics (9 atoms, 450 k-points, 153 bands, k·p interpolation between the k-points): 99 s on 4 vCPUs (AMD EPYC)."]}}